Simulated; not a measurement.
{"formula": "TmAcWO6", "space_group": "P312", "property": "point defect", "of": {"defect": "Ac vacancy"}, "method": {"name": "r²SCAN supercell at one k-point, searched from several starting structures in PBEsol, corrected for its size, and set against HSE06's band edges", "program": "VASP 6.6.1, with our DFT code for the band edges and the permittivity, and pydefect 0.10.1 for the correction", "known_error": "This sort of defect wasn't checked systematically, but donors' levels deeper than 0.1 eV were 0.4 eV from measured ones on average, and anion vacancies' 0.6 eV; formation energies were 0.5 eV off for Schottky and Frenkel pairs, nearly all in halides, and a like calculation of neutral oxygen vacancies was 0.8 eV off."}, "notes": ["Charges from +1 to −3 were calculated, in a supercell of 54 atoms whose images lie 9.5 Å apart. There, at one mean-value k-point, away from Γ, VASP relaxed 28 defect structures with PBEsol, and then, with r²SCAN, the best at each charge that the defect held. A relaxation stops, often at its first step in the second functional, once it is predicted to gain under 4 meV more in the first or 8 meV in the second, and that gain is counted. One that runs out of steps may have up to 50 meV left. The size correction (after Kumagai and Oba) uses a static permittivity of 22 to 23 by axis.", "The remaining notes are on the crystal's structure and ground state.", "Tm is calculated as trivalent, with its 4f electrons held in the core, so their moment and levels are left out. Its PAW file is pslibrary's, regenerated with an added f projector that was set by agreement with VASP.", "Tm's empty 4f level may really lie below the conduction band, and narrow the gap.", "The gap in r²SCAN is usually too narrow, unless a real 4f level lies inside it.", "With spin–orbit coupling a gap in r²SCAN is usually too narrow, so it needn't be nearer the real one than the gap without.", "The ground state's values with spin–orbit coupling are our DFT code's without it, plus the changes that VASP finds in r²SCAN, since our DFT code can't add it with our PAW files that hold 4f electrons in the core."], "caution": "Some of these results are doubtful; see the notes after them.", "structure": {"cell": {"a": 5.498, "c": 5.224}, "sites": [["Tm", "1a", 0, 0, 0], ["Ac", "1d", "1/3", "2/3", 0.5], ["W", "1e", "2/3", "1/3", 0], ["O", "6l", 0.3692, 0.0546, 0.7906]], "relaxed_in": "r²SCAN", "starting_structure": "a calculated one from the Alexandria database"}, "values": {"host_band_gap_eV": 4.68, "stable_charges": null, "transition_levels": [{"charges": "-1/-3", "above_valence_band_eV": null, "below_conduction_band_eV": null}], "formation_energy_with_fermi_level_at_valence_band_top_eV": {"+1": 4.16, "-1": null, "-3": 10.08}, "formation_energy_with_fermi_level_in_mid_gap_eV": 3.06, "growth_for_these_energies": {"favours_the_defect": "most", "chemical_potentials_from_elements_at_0_K_eV": {"Ac": -7.81}, "in_equilibrium_with": ["the phases into which the crystal would decompose, in its place", "O₂ gas at 1000 K and 1 bar", "solid Ac₂WO₆ (structure by analogy)", "solid Ac₂W₂O₉ (structure by analogy)"]}, "opposite_growth": {"chemical_potentials_from_elements_at_0_K_eV": {"Ac": -4.23}, "in_equilibrium_with": ["the phases into which the crystal would decompose, in its place", "elemental W", "solid Ac₂WO₆ (structure by analogy)", "solid Ac₂W₂O₉ (structure by analogy)"], "adds_to_formation_energy_eV": 3.58}}, "ground_state": {"method": "r²SCAN", "program": "our DFT code", "energy_above_hull_meV_per_atom": 65, "magnetic_order_without_4f_moments": "none"}, "notes_on_the_results": {"notes": ["Aligned by the mean electrostatic potential, HSE06's valence-band top lies 0.70 eV below r²SCAN's, and its conduction-band bottom 0.42 eV above r²SCAN's, whose gap is 3.56 eV with the supercell's settings. These values leave out spin–orbit coupling, which narrows the ground state's gap by 0.13 eV. The 4f electrons of Tm are held in the core, so any band edge, level or trapping that they would bring is left out. Unless it is said below, a deep level stays put while those edges move, so its depth changes by that edge's shift.", "The level (−1/−3) isn't given: a further hole may well be held like the one before it, but this method can't show how deeply.", "At a charge of −3, its 6 nearest O (at first 2.54 Å away) move about 0.15 Å outwards. At a charge of +1, with two unpaired electrons and 96% of the atoms' spin on two O, one O atom nearby moves 2.4 Å, into the empty site, and then has 1 O at 1.22 Å.", "These energies put the crystal 65 meV per atom above its competing phases of other formulas, so it is taken as level with them, which narrows the chemical potentials' range or fixes them.", "The following capture's numbers are only for information, and aren't settled, since one of its two states is never stable. At a charge of −2 the defect can capture an electron from the conduction-band bottom, which frees 3.51 eV. The atoms then move, by 5.5 amu^½ Å in mass-weighted distance, and give 1.79 eV to phonons, so the emission peaks at 1.72 eV. Of that relaxation, 0.48 eV is the correction for the cell's size, mostly for the ions' polarisation beyond it. The motion and its forces are only those within the cell. By the forces that set off that motion, the phonons' mean energy is 53 meV, and so the Huang–Rhys factor is 34. That makes the band 0.72 eV wide at half its height in the cold, and 0.82 eV at 300 K. The two states' parabolas cross 0.42 eV up, which is the classical barrier to capture without light. Any error in HSE06's gap passes into these energies. This capture is at the level (−2/−3), 1.17 eV above the valence-band top and 3.51 eV below the conduction-band bottom. That isn't among the levels above, since the state at a charge of −2 misses being stable by 0.31 eV where it comes nearest. In that state the hole traps itself. 66% of its orbital is on one O, with 17% on another O nearby. The first O's bond to W, of 1.82 Å, lengthens by 0.20 Å, and its bond to Tm, of 2.17 Å, lengthens by 0.08 Å. The O moves 0.24 Å relative to those neighbours.", "At a charge of +1, 0 and −1 at least one starting structure didn't settle, or rearranged the whole cell, and is left out. At a charge of −1 or above, the vacancy's holes can bond the anions around it in many ways. So further starting structures brought those anions together, or moved one towards the empty site. The most promising new structures, if any, were also relaxed in r²SCAN, and count where it finds them clearly lower. A still lower one isn't ruled out.", "These further numbers aren't settled. By r²SCAN's own states, at +1, 0, −1 and −3, without the trapped one, (+1/−3) lies 1.48 eV above the valence-band top.", "Whether a charge more positive than −1 is stable isn't known, since that turns on an energy that this method can't give.", "These numbers aren't settled, and are only for information. The charges that came out stable are +1 and −3. With the Fermi level at the valence-band top, the formation energy came out at 6.16 eV at a charge of 0 and 8.79 eV or less at −1. A bound isn't a run's energy, but that of the next charge with a weakly bound carrier added. Counted from the valence-band top, the runs put the level (+1/−3) at 1.48 eV.", "With the Fermi level at the valence-band top, the formation energy is 8.91 eV at a charge of −2. By these runs that charge is never stable.", "O₂ is taken as no richer than at 1000 K and 1 bar, and all else is at 0 K. With the Fermi level less than 1.32 eV below the conduction-band bottom its energy is below zero, so it would form until it had pushed the Fermi level back. No growth is in equilibrium with so unstable a crystal. Its own atoms' chemical potentials are on average 0.07 eV higher than those that are used, and one element's may be many times that, which would shift the formation energies, but not the levels.", "The size correction reaches 2.0 eV, so the energy at a charge of −3 is less sure. Each charge's spin was chosen at a k-point that splits degenerate levels, and in PBEsol unless another came close there, so a higher one may be the true one. Only the nearest neighbours are listed, so longer bonds may be left out. In such a compound of W, HSE06's gap may be too wide as well as too narrow, and the levels' depths err with it. The edges' error also passes into the formation energies of charged states, and of those with a shallow or localised carrier.", "The remaining notes are on the crystal's structure and ground state.", "The ground state's band edges weren't searched for again with spin–orbit coupling, so its gap with that may be too wide."]}, "run_times": {"this_property": ["Our DFT code, r²SCAN single point (9 atoms, 81 k-points): 8 s on 4 vCPUs (Intel Xeon).", "Our DFT code, HSE06 single point with band energies (9 atoms, 4×4×4 k-mesh, bands at 1 k-point): 1.9 min on 16 vCPUs (Intel Xeon).", "Our DFT code, r²SCAN single point with band energies (9 atoms, 150 k-points, bands at 4 k-points): 15 s on 4 vCPUs (Intel Xeon).", "Our DFT code, r²SCAN DFPT Γ-point phonons, permittivity and Born charges with their ground state (9 atoms, 81 k-points, 160-point k-mesh for the field's response in a reduced basis, 432-point k-mesh for the sum of the electric susceptibility): 3.6 min on 16 vCPUs (Intel Xeon).", "pydefect, finite-size charge corrections, 31 runs: 1 to 3 s each on 4 vCPUs, summing to 76 s.", "Its runs, timed or not, include those on the perfect crystal, and any on an element, but not those behind its hull of competing phases."]}}